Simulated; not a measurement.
{"formula": "C18H12O14Yb2", "space_group": "P-1", "property": "relaxed structure and formation energy", "method": {"name": "r²SCAN+rVV10", "program": "dft", "known_error": "On molecular and organic crystals with hydrogen in our tests, none with a Hubbard U, it put 14 formation energies 0.1 eV per atom below their measured enthalpies, and made volumes 5% too small, on average."}, "notes": ["The values with spin–orbit coupling rest on a further run, with no atom moved and the spins started along c. All the others leave it out.", "The hull is built from a list of measured and predicted phases of these elements, in the same method. Most of those were relaxed by a learned potential and then loosely by DFT, which in a few left the potential's cell as it was.", "The formula unit of a net moment is YbH₆C₉O₇.", "The formation energy leaves out zero-point energy, which matters with so much hydrogen.", "An organic compound can lie far above the hull and still keep, since its bonds change only over high barriers.", "The groups are judged by their atoms' distances, and leave out bonds to metals.", "A label such as H1 counts that element's sites, in the structure's order.", "The formation energy is relative to fcc Yb, H₂ molecules, graphite and O₂ molecules.", "Our list of phases has no other structure of this formula, so none was compared.", "r²SCAN binds trivalent Yb too weakly, by about 0.6 eV for each Yb atom beyond its usual error, and divalent YbCl₂ by 0.4, in our tests against measurement. It also puts Yb's filled 4f levels too high, which narrows the gap of a compound of divalent Yb or closes it.", "Beside the open 4f shell of trivalent Ce, Eu or Yb, the gap in r²SCAN+rVV10 usually opens at the 4f levels, and was 4 to 8 times too narrow in our tests on five oxides.", "r²SCAN+rVV10 can choose the wrong magnetic order, or give one to a crystal that really has none."], "caution": "Some of these results are doubtful; see the notes after them.", "values": {"formation_energy_eV_per_atom": -0.934, "energy_above_hull_meV_per_atom": 132, "cohesive_energy_eV_per_atom": 5.52, "band_gap_eV": 0.76, "gap_is_direct": true, "least_direct_gap_eV": 0.76, "density_g_per_cm3": 2.75, "volume_Å3_per_atom": 10.46, "magnetic_order": "antiferromagnetic", "kind_of_order_is_decided_in_this_method": false, "net_moment_μB_per_formula_unit": 0.0, "formation_energy_with_spin_orbit_eV_per_atom": -0.939, "band_gap_with_spin_orbit_eV": 0.79, "covalent_groups_of_non_metals_per_formula_unit": {"C8H4O4": 2, "H2O": 2, "C2O4": 1}, "dimensions_of_bonding": 3, "is_polar": false, "nearest_neighbours_Å": {"H–O": 0.98, "H–C": 1.08, "C–O": 1.25, "C–C": 1.38, "Yb–O": 2.2}, "neighbours": {"Yb": "8 O (7 at 2.20 to 2.32 and 1 at 2.62 Å)", "H1, H2, H3 and H5": "1 C at 1.08 Å", "H4 and H6": "1 O at 0.98 Å, facing 1 O at 1.71 to 1.72 Å (O–H···O 173 to 178°)", "C1 and C7": "3 C at 1.40 to 1.49 Å", "C2, C5 and C8": "2 O at 1.25 to 1.27 Å (119 to 127° apart) and 1 C at 1.48 to 1.55 Å", "C3, C4, C6 and C9": "1 H at 1.08 Å and 2 C at 1.38 to 1.40 Å (C–C–C 119 to 120°)", "O1": "1 C at 1.27 Å and 2 Yb at 2.32 and 2.62 Å", "O2, O3, O4, O5 and O7": "1 C at 1.25 to 1.27 Å and 1 Yb at 2.20 to 2.32 Å", "O6": "2 H at 0.98 Å (109° apart) and 1 Yb at 2.27 Å"}, "shortest_distances_of_other_pairs_Å": {"Yb–C": 2.83}, "lowest_mixture_of_other_formulas": [{"formula": "C", "share_of_atoms": 0.337}, {"formula": "H2O", "space_group": "R-3", "share_of_atoms": 0.326, "formation_energy_eV_per_atom": -1.067, "structure_is_from": "the Materials Project"}, {"formula": "Yb(CO3)(OH)", "space_group": "P2_12_12_1", "share_of_atoms": 0.304, "formation_energy_eV_per_atom": -2.209, "structure_is_by_analogy": true}, {"formula": "CO2", "space_group": "Pa-3", "share_of_atoms": 0.033, "formation_energy_eV_per_atom": -1.384, "structure_is_from": "the Materials Project"}], "energy_above_that_mixture_meV_per_atom": 132}, "measured": ["Measured at 295 K: a = 7.034 Å, b = 7.583 Å, c = 10.213 Å, α = 75.37°, β = 70.85° and γ = 88.13° (Wang and Li, Acta Crystallographica E, 2010; COD 2228148). The relaxed volume is 3.2% smaller. In the measured cell, the relaxed fractional coordinates put every atom but H within 0.19 Å of its measured place, and every H within 0.37 Å. A measured place of H is often rough, above all where it was found with X-rays, which hardly see H and put it too near the atom that it is bonded to.", "Measured: volume 10.81 Å³/atom (295 K, diffraction)."], "structure": {"cell": {"a": 6.992, "b": 7.47, "c": 10.1, "alpha": 74.52, "beta": 71.4, "gamma": 87.8}, "sites": [["Yb", "2i", 0.1882, 0.2837, 0.4862], ["H", "2i", 0.2306, 0.4157, 0.146], ["H", "2i", 0.1847, 0.8027, 0.093], ["H", "2i", 0.3399, 0.3925, 0.8936], ["H", "2i", 0.2793, 0.6625, 0.3357], ["H", "2i", 0.433, 0.8049, 0.8537], ["H", "2i", 0.496, 0.5868, 0.3352], ["C", "2i", 0.0621, 0.4892, 0.8571], ["C", "2i", 0.1229, 0.4646, 0.7087], ["C", "2i", 0.1298, 0.451, 0.0822], ["C", "2i", 0.1913, 0.4394, 0.9403], ["C", "2i", 0.2132, 0.9911, 0.2793], ["C", "2i", 0.3238, 0.8877, 0.052], ["C", "2i", 0.3608, 0.9981, 0.1339], ["C", "2i", 0.4182, 0.9296, 0.5593], ["C", "2i", 0.4622, 0.8889, 0.9184], ["O", "2i", 0.0267, 0.5343, 0.6217], ["O", "2i", 0.1138, 0.8378, 0.3508], ["O", "2i", 0.1986, 0.1324, 0.325], ["O", "2i", 0.2494, 0.9914, 0.6091], ["O", "2i", 0.2652, 0.3583, 0.672], ["O", "2i", 0.3608, 0.5525, 0.3372], ["O", "2i", 0.4699, 0.7656, 0.5955]], "relaxed_in": "r²SCAN+rVV10", "before_relaxation": {"source": "a measured one from the Crystallography Open Database", "space_group": "P-1", "cell": {"a": 7.034, "b": 7.583, "c": 10.213, "alpha": 75.37, "beta": 70.85, "gamma": 88.13}, "sites": [["Yb", "2i", 0.1893, 0.2781, 0.485], ["H", "2i", 0.2015, 0.3837, 0.137], ["H", "2i", 0.2149, 0.8066, 0.0875], ["H", "2i", 0.2952, 0.3645, 0.9024], ["H", "2i", 0.3021, 0.6429, 0.3328], ["H", "2i", 0.4398, 0.822, 0.8626], ["H", "2i", 0.4834, 0.574, 0.3356], ["C", "2i", 0.0591, 0.4907, 0.8562], ["C", "2i", 0.1146, 0.4706, 0.7088], ["C", "2i", 0.1198, 0.43, 0.0823], ["C", "2i", 0.1771, 0.4195, 0.9408], ["C", "2i", 0.2144, 0.9806, 0.2821], ["C", "2i", 0.3292, 0.8852, 0.0521], ["C", "2i", 0.3607, 0.993, 0.1352], ["C", "2i", 0.4167, 0.9309, 0.5574], ["C", "2i", 0.4647, 0.893, 0.918], ["O", "2i", 0.0182, 0.5459, 0.6248], ["O", "2i", 0.114, 0.8311, 0.3501], ["O", "2i", 0.1994, 0.1187, 0.3296], ["O", "2i", 0.2489, 0.9911, 0.6074], ["O", "2i", 0.2538, 0.3647, 0.6686], ["O", "2i", 0.3649, 0.5452, 0.341], ["O", "2i", 0.4705, 0.7697, 0.5944]]}}, "notes_on_the_results": {"notes": ["DFT reaches this structure both by itself and after a learned potential has taken the relaxation's first steps. No distortion of lower symmetry was looked for, except any that an order of spins or orbitals brings, so the crystal may be unstable against one.", "A run with spin–orbit coupling can settle in several states, so it was started both afresh and from the saved density of a run without the coupling. The start from the density gives the values with the coupling, since it ended 21 meV per Yb atom below the fresh start, which had a gap of 0.77 eV. These starts can't rule out a still lower state. Each run that read the density was on the DFT code, and its time includes a repeat of the run that saved it.", "The lowest orders that were compared lie within 1 meV per magnetic atom of each other, so in this method the crystal would order only below about 10 K, if at all, unless other pairs of spins couple more strongly.", "Through its 8 O, Yb shares an edge with 1 Yb. That count leaves out C.", "The magnetic order is undecided, since the lowest states are too close to rank with confidence.", "The gap depends on the order: in r²SCAN+rVV10 and on the same k-points, another state, with a net moment of 1.0 μB per formula unit, has a gap that is 0.06 eV narrower.", "The band gap is direct, at a point near k = (−0.3, 0.3, 0.06). The conduction bands are as low at the zone-boundary point k = (0.5, 0, 0), to within 0.01 eV. Here k is in the reciprocal axes of the conventional cell."]}, "run_times": {"relaxation_and_ground_state": ["The learned potential PET-MAD, first guess at the structure, which DFT may not use (46 atoms): 31 s on 4 vCPUs (AMD EPYC).", "r²SCAN+rVV10 single point, 28 runs: from 28 s (46 atoms, 36 k-points, light settings) to 12 min (92 atoms, 18 k-points, spin-polarised, light settings) on 16 vCPUs (AMD EPYC), summing to 92 min.", "r²SCAN+rVV10 relaxation, 2 runs (46 atoms, spin-polarised): 12 min (24 k-points, 13 steps) and 21 min (48 k-points, 17 steps) on 16 vCPUs (AMD EPYC).", "r²SCAN+rVV10 single point with band energies, 3 runs (46 atoms, spin-polarised): from 5.2 min (36 k-points, bands at 16 k-points) to 11 min (100 k-points, bands at 191 k-points) on 16 vCPUs (AMD EPYC), summing to 26 min.", "r²SCAN+rVV10+SOC single point with band energies, 2 runs (46 atoms, 36 k-points, bands at 16 k-points): 20 to 47 min each on 16 vCPUs.", "Together these used 58 vCPU-hours."]}}